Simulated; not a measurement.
{"subject": "A step of wet etching: the Si–Si bond of SiHF–Si on an edge of a ten-atom cage cut from silicon and capped with H, as on a (100) face, attacked in water by HF with H₃O⁺, with 3 further water molecules", "context": "The cluster is a free molecule that stands for one site of silicon, with no lattice to hold it. The etchant is met in acidified HF. Clusters and etchants are crossed systematically, so this needn't be a workable etch, and one step's rate isn't a film's etch rate.", "cluster_smiles": "F[SiH:1]1[SiH]2[SiH2][SiH]3[SiH2][SiH]([SiH2]2)[SiH2][SiH:2]1[SiH2]3", "etchant_smiles": "[FH:3].[OH3+]", "numbered_atoms": "1 is the centre, 2 leaves it, and 3 or an atom like it attacks. Protons on N, O, S and halogens are free to move, so the names are of the starting forms.", "total_charge": 1, "method": {"search": "A learned potential (OrbMol-v2), with a correction for the solvent that we fitted to DFT, searched at random for the complexes, intermediates and saddles, with protons passing directly or by way of the other molecules. It kept only paths on which the named etchant breaks the named bond, though a water may bind the centre too, and which leave the cluster's other bonds whole. So an attack by another of the molecules, on another bond or on a capping group may be faster. Most of that search ran on a quicker network that we taught to copy the potential, which then refined the lowest. All structures are closed shells, so no path by way of radicals, or of the solid's own electrons and holes, was searched.", "structures_and_vibrations": "B3LYP-D4 in PySCF, in a C-PCM continuum of water with SMD's radii (but at least 2 Å for metals), then converged the lowest candidates, followed each saddle downhill to both its ends by relaxations in short steps, and gave the vibrations, by differences of its forces. Its basis is def2-SVP on H to F, and def2-TZVP on heavier atoms without the main groups' f functions, with diffuse functions on N, chalcogens and halogens. Every structure, vibration and energy here is from DFT or beyond. ", "energies": "Final energies are single points by PySCF, in the def2-TZVPD basis with density fitting, in SMD's continuum of water at 25 °C, with SMD18's radii for Br and I and at least 2 Å for each metal. Elements past Kr have def2's scalar-relativistic core potentials, and there is no other relativity, no spin–orbit coupling and no counterpoise correction. The second continuum is C-PCM, with 1.2 times the van der Waals radii (1.32 Å for H, and at least 2.4 Å for metals) and no surface tensions. The values in a vacuum are on the same structures. There most ions with two or more negative charges don't bind their last electrons, which only the basis holds in. CCSD(T) is a composite estimate of its basis limit in a vacuum, with ωB97M-V's solvation energy added: Hartree–Fock in quadruple zeta, MP2's correlation extrapolated from triple and quadruple zeta (both by PySCF), and Psi4's DLPNO-CCSD(T) less its local MP2 in triple zeta, with its normal cut-offs, but for a tight one on pairs and looser ones on triples. The bases are jun-cc-pV(n+d)Z for H, B to F and Al to Cl, cc-pwCVnZ for the d block, and aug-cc-pwCVnZ less its highest diffuse shell for the heavier p block, with core potentials from Cu on. The d block's outer cores and the heavier p block's d shells are correlated, and other cores are frozen. On 14 small reactions of ours, the local approximation was 0.014 eV (0.6% of their mean size) from canonical CCSD(T) on average, and at most 0.04 eV (3%), and bound every complex a little too weakly.", "charges_and_bond_orders": "Charges, Wiberg's bond orders (both in intrinsic atomic orbitals) and frontier levels are ωB97M-V's in SMD. Atoms are numbered by their lines in that point's own structure, and angles are in degrees.", "free_energies": "A free energy adds to each method's energy the zero-point and thermal terms of a rigid rotor and harmonic oscillator, with Grimme's free-rotor entropy for soft modes, at 1 mol/L. Each state is the lowest arrangement that was found for it, with no symmetry number or entropy of conformers, so values are for one bond. Changes of conformer and of hydrogen bonds, the moves of protons away from an intermediate's centre or within the reactants' and products' complexes, and a metal's uptake of water are all taken to be fast.", "barriers_and_rates": "The barrier is the largest rise in free energy along the path, from the separate reactants, their complex, or any intermediate that is reached before that rise's top. B3LYP-D4, with estimated thermal terms, judges which minima off the path are so reached. But where such a minimum seemed deep enough to raise the barrier, and its way in lay within about 30 kJ/mol of that top, ωB97M-V at 25 °C settles it for all methods. Every method's barrier is along the path that is lowest by ωB97M-V, which needn't be its own lowest. Rates are Eyring's, with no tunnelling or recrossing. The continuum is that of pure water at 25 °C at every temperature, which is a rough stand-in for a hot or concentrated bath, and its own entropy is counted in the energy. Bringing molecules together costs a gas's entropy here, so a barrier from the separate reactants probably grows too fast with temperature, by roughly 15 kJ/mol in 100 K, and these rates give no reliable activation energy."}, "known_errors": "These calculations missed their check against measurements, in every method. On 31 measured rates of molecules in water, ωB97M-V's barriers are 13 kJ/mol (17%) off on average, which is over a hundredfold in rate. It orders 49 of 53 clearly different pairs of molecules' rates rightly, but its differences are about as far off as the measured ones are large. Against 19 etch rates of Si, Ge and their compounds, each taken as one site's barrier, it's 27 kJ/mol (30%) off, and orders only 16 of 21 clear pairs rightly, so it doesn't predict selectivities. Its 22 activation energies are 30 kJ/mol (51%) too low on average. No molecule tested an oxidation, fluoride's attack on Si, or any bond of Si or Ge but Si–O, and nothing tested HfO₂, ZrO₂, a low-k film or any III–V compound but AlN. For Si–Si and Si–H bonds, ωB97M-V's barriers are 4 kJ/mol (5%) off on average against five etch rates of silicon, in baths with no oxidant. In our own tests, three new searches in place of the one, with an earlier and less thorough way of following them up, moved 102 barriers by 4 kJ/mol (6%) on average, 13 of them by over 10, and by at most 26. Converging and vibrating the structures again in a triple-zeta basis on every atom moved 21 smaller cases' barriers by 1.2 kJ/mol (1.4%) on average, and by at most 4. The forces leave out the grid's response. Adding it, on a finer grid, moved 34 structures' free energies by 0.3 kJ/mol on average (0.4% of a typical barrier), and by at most 3.", "separate_reactants": {"about": "The zero of every level is the cluster alone at 1 mol/L, and the etchant together with its waters at 1 mol/L, each in the continuum. That leaves out the coming together of HF and H₃O⁺ from a dilute bath, whose free energy is +21 kJ/mol by ωB97M-V at 1 mol/L, from three waters round each.", "cluster": {"centre": "Si2", "centre's_charge": 0.78, "centre's_neighbours": [{"atoms": "Si2–Si10", "group": "SiH(Si)(Si), which leaves", "length_ang": 2.346, "bond_order": 0.96, "charge": -0.01}, {"atoms": "Si2–F1", "group": "F", "length_ang": 1.648, "bond_order": 0.6, "charge": -0.59, "hydrogen_bonds_accepted": 0, "angle_from_the_leaving_atom": 109}, {"atoms": "Si2–Si3", "group": "SiH(Si)(Si)", "length_ang": 2.346, "bond_order": 0.96, "charge": -0.01, "angle_from_the_leaving_atom": 111}, {"atoms": "Si2–H12", "group": "H", "length_ang": 1.487, "bond_order": 0.92, "charge": -0.13, "angle_from_the_leaving_atom": 111}], "highest_filled_eV": -9.369, "lowest_empty_eV": 0.244}, "etchant_with_its_waters": {"molecules": "HF + H₃O⁺ + 3 H₂O", "highest_filled_eV": -12.274, "imaginary_modes_counted_as_real_per_cm": ["30i"]}}, "mechanism": "associative: the centre takes a new group, and the bond breaks afterwards", "lowest_path_found": [{"point": "the reactants' complex", "molecules": "Si₁₀H₁₅F + HF + H₃O⁺ + 3 H₂O", "free_energy_at_25_C_kJ_per_mol": {"ωB97M-V": 28.8, "PBE0-D3(BJ)": 26.9, "r²SCAN-D4": 32.8, "LC-ωPBE-D3(BJ)": 28.8, "ωB97M-V in C-PCM": 35.7}, "energy_without_thermal_terms_by_ωB97M-V_kJ_per_mol": -31.1, "centre": "Si2", "centre's_charge": 0.75, "centre's_neighbours": [{"atoms": "Si2–Si10", "group": "SiH(Si)(Si), which leaves", "length_ang": 2.344, "bond_order": 0.97, "charge": 0.0}, {"atoms": "Si2–F1", "group": "F", "length_ang": 1.667, "bond_order": 0.57, "charge": -0.57, "hydrogen_bonds_accepted": 1, "angle_from_the_leaving_atom": 108}, {"atoms": "Si2–Si3", "group": "SiH(Si)(Si)", "length_ang": 2.345, "bond_order": 0.97, "charge": -0.01, "angle_from_the_leaving_atom": 112}, {"atoms": "Si2–H17", "group": "H", "length_ang": 1.486, "bond_order": 0.93, "charge": -0.12, "angle_from_the_leaving_atom": 112}]}, {"point": "saddle 1", "what": "Between the two ends of its descents, Si2–F12 forms and H41 moves from F12 to O16.", "unstable_mode_per_cm": "164i", "that_mode_mostly_changes": ["Si2–F12", "F12–H41", "O16–H41"], "free_energy_at_25_C_kJ_per_mol": {"ωB97M-V": 42.4, "PBE0-D3(BJ)": 52.2, "r²SCAN-D4": 50.1, "LC-ωPBE-D3(BJ)": 45.4, "ωB97M-V in C-PCM": 63.0}, "energy_without_thermal_terms_by_ωB97M-V_kJ_per_mol": -23.5, "note": "By ωB97M-V, with the thermal terms, it lies under a neighbouring minimum, and so is no barrier from that side.", "centre": "Si2", "centre's_charge": 0.75, "centre's_neighbours": [{"atoms": "Si2–Si10", "group": "SiH(Si)(Si), which leaves", "length_ang": 2.35, "bond_order": 0.96, "charge": 0.01}, {"atoms": "Si2–F1", "group": "F", "length_ang": 1.739, "bond_order": 0.46, "charge": -0.61, "hydrogen_bonds_accepted": 1, "angle_from_the_leaving_atom": 96}, {"atoms": "Si2–Si3", "group": "SiH(Si)(Si)", "length_ang": 2.345, "bond_order": 0.96, "charge": 0.04, "angle_from_the_leaving_atom": 113}, {"atoms": "Si2–F12", "group": "F", "length_ang": 2.152, "bond_order": 0.21, "charge": -0.58, "hydrogen_bonds_accepted": 1, "angle_from_the_leaving_atom": 87}, {"atoms": "Si2–H17", "group": "H", "length_ang": 1.478, "bond_order": 0.92, "charge": -0.13, "angle_from_the_leaving_atom": 122}], "other_changing_bonds": [{"atoms": "F12–H41", "length_ang": 1.211, "bond_order": 0.34}, {"atoms": "O16–H41", "length_ang": 1.142, "bond_order": 0.48}]}, {"point": "intermediate 1", "what": "an adduct", "molecules": "Si₁₀H₁₅F₂⁻ + 2 H₃O⁺ + 2 H₂O", "free_energy_at_25_C_kJ_per_mol": {"ωB97M-V": 44.3, "PBE0-D3(BJ)": 54.7, "r²SCAN-D4": 52.1, "LC-ωPBE-D3(BJ)": 47.8, "ωB97M-V in C-PCM": 67.5}, "energy_without_thermal_terms_by_ωB97M-V_kJ_per_mol": -25.1, "centre": "Si2", "centre's_charge": 0.78, "centre's_neighbours": [{"atoms": "Si2–Si10", "group": "SiH(Si)(Si), which leaves", "length_ang": 2.355, "bond_order": 0.95, "charge": -0.0}, {"atoms": "Si2–F1", "group": "F", "length_ang": 1.792, "bond_order": 0.41, "charge": -0.62, "hydrogen_bonds_accepted": 1, "angle_from_the_leaving_atom": 93}, {"atoms": "Si2–Si3", "group": "SiH(Si)(Si)", "length_ang": 2.349, "bond_order": 0.95, "charge": 0.03, "angle_from_the_leaving_atom": 113}, {"atoms": "Si2–F12", "group": "F", "length_ang": 1.935, "bond_order": 0.31, "charge": -0.6, "hydrogen_bonds_accepted": 1, "angle_from_the_leaving_atom": 90}, {"atoms": "Si2–H17", "group": "H", "length_ang": 1.481, "bond_order": 0.92, "charge": -0.14, "angle_from_the_leaving_atom": 123}]}, {"point": "saddle 2", "what": "Between the two ends of its descents, Si2–Si10 breaks, H36 moves from O15 to O14 and H41 moves from O16 to Si10.", "unstable_mode_per_cm": "351i", "that_mode_mostly_changes": ["Si10–H41", "O16–H41"], "free_energy_at_25_C_kJ_per_mol": {"ωB97M-V": 99.8, "PBE0-D3(BJ)": 108.7, "r²SCAN-D4": 100.8, "LC-ωPBE-D3(BJ)": 118.9, "ωB97M-V in C-PCM": 121.9}, "energy_without_thermal_terms_by_ωB97M-V_kJ_per_mol": 41.4, "centre": "Si2", "centre's_charge": 1.29, "centre's_neighbours": [{"atoms": "Si2–Si10", "group": "SiH(Si)(Si), which leaves", "length_ang": 3.467, "bond_order": 0.1, "charge": -0.32}, {"atoms": "Si2–F1", "group": "F", "length_ang": 1.62, "bond_order": 0.63, "charge": -0.57, "hydrogen_bonds_accepted": 0, "angle_from_the_leaving_atom": 85}, {"atoms": "Si2–Si3", "group": "SiH(Si)(Si)", "length_ang": 2.346, "bond_order": 0.94, "charge": -0.05, "angle_from_the_leaving_atom": 84}, {"atoms": "Si2–F12", "group": "F", "length_ang": 1.649, "bond_order": 0.58, "charge": -0.58, "hydrogen_bonds_accepted": 1, "angle_from_the_leaving_atom": 168}, {"atoms": "Si2–H17", "group": "H", "length_ang": 1.472, "bond_order": 0.88, "charge": -0.16, "angle_from_the_leaving_atom": 65}], "other_changing_bonds": [{"atoms": "Si10–H41", "length_ang": 1.988, "bond_order": 0.36}, {"atoms": "O14–H36", "length_ang": 1.068, "bond_order": 0.58}, {"atoms": "O15–H36", "length_ang": 1.42, "bond_order": 0.25}, {"atoms": "O16–H41", "length_ang": 1.132, "bond_order": 0.51}]}, {"point": "the products' complex", "molecules": "Si₁₀H₁₆F₂ + H₃O⁺ + 3 H₂O", "free_energy_at_25_C_kJ_per_mol": {"ωB97M-V": -69.6, "PBE0-D3(BJ)": -40.5, "r²SCAN-D4": -52.2, "LC-ωPBE-D3(BJ)": -49.4, "ωB97M-V in C-PCM": -63.2}, "energy_without_thermal_terms_by_ωB97M-V_kJ_per_mol": -126.3, "centre": "Si2", "centre's_charge": 1.35, "centre's_neighbours": [{"atoms": "Si2–Si10", "group": "SiH₂(Si)(Si), which leaves", "length_ang": 6.692, "bond_order": 0, "charge": 0.21}, {"atoms": "Si2–F1", "group": "F", "length_ang": 1.633, "bond_order": 0.61, "charge": -0.59, "hydrogen_bonds_accepted": 0}, {"atoms": "Si2–Si3", "group": "SiH(Si)(Si)", "length_ang": 2.343, "bond_order": 0.94, "charge": -0.04}, {"atoms": "Si2–F12", "group": "F", "length_ang": 1.63, "bond_order": 0.61, "charge": -0.57, "hydrogen_bonds_accepted": 1}, {"atoms": "Si2–H17", "group": "H", "length_ang": 1.473, "bond_order": 0.89, "charge": -0.17}]}], "barrier": {"at_25_C_kJ_per_mol": {"ωB97M-V": 99.8, "PBE0-D3(BJ)": 108.7, "r²SCAN-D4": 100.8, "LC-ωPBE-D3(BJ)": 118.9, "ωB97M-V in C-PCM": 121.9}, "range_over_the_methods_kJ_per_mol": 22.1, "that_range_as_percent_of_ωB97M-V's_barrier": 22, "by_ωB97M-V_it_runs": "from the separate reactants to saddle 2", "its_parts_by_ωB97M-V_kJ_per_mol": {"energy_in_a_vacuum": 88.9, "the_continuum": -47.5, "zero_point_energy": 3.3, "thermal_enthalpy": 1.9, "minus_T_times_entropy": 53.3}}, "rates": [{"celsius": 25, "barrier_by_ωB97M-V_kJ_per_mol": 99.8, "log10_of_the_rate_per_second_with_1_mol_per_L_of_etchant_with_its_parts_together": {"ωB97M-V": -4.7, "PBE0-D3(BJ)": -6.2, "r²SCAN-D4": -4.9, "LC-ωPBE-D3(BJ)": -8.0, "ωB97M-V in C-PCM": -8.6}}, {"celsius": 80, "barrier_by_ωB97M-V_kJ_per_mol": 110.2, "log10_of_the_rate_per_second_with_1_mol_per_L_of_etchant_with_its_parts_together": {"ωB97M-V": -3.4, "PBE0-D3(BJ)": -4.7, "r²SCAN-D4": -3.6, "LC-ωPBE-D3(BJ)": -6.3, "ωB97M-V in C-PCM": -6.7}}], "another_path": {"mechanism": "associative: the centre takes a new group, and the bond breaks afterwards", "points": ["the reactants' complex", "saddle 1", "intermediate 1", {"point": "saddle 3", "what": "Between the two ends of its descents, Si2–Si10 breaks.", "unstable_mode_per_cm": "22i", "that_mode_mostly_changes": ["Si2–Si10"], "free_energy_at_25_C_kJ_per_mol": {"ωB97M-V": 107.9, "PBE0-D3(BJ)": 116.2, "r²SCAN-D4": 113.9, "LC-ωPBE-D3(BJ)": 127.6, "ωB97M-V in C-PCM": 141.1}, "energy_without_thermal_terms_by_ωB97M-V_kJ_per_mol": 41.9, "centre": "Si2", "centre's_charge": 1.24, "centre's_neighbours": [{"atoms": "Si2–Si10", "group": "SiH(Si)(Si), which leaves", "length_ang": 3.105, "bond_order": 0.27, "charge": -0.39}, {"atoms": "Si2–F1", "group": "F", "length_ang": 1.632, "bond_order": 0.6, "charge": -0.58, "hydrogen_bonds_accepted": 0, "angle_from_the_leaving_atom": 86}, {"atoms": "Si2–Si3", "group": "SiH(Si)(Si)", "length_ang": 2.34, "bond_order": 0.94, "charge": -0.04, "angle_from_the_leaving_atom": 85}, {"atoms": "Si2–F12", "group": "F", "length_ang": 1.661, "bond_order": 0.55, "charge": -0.62, "hydrogen_bonds_accepted": 0, "angle_from_the_leaving_atom": 172}, {"atoms": "Si2–H17", "group": "H", "length_ang": 1.475, "bond_order": 0.87, "charge": -0.17, "angle_from_the_leaving_atom": 71}]}, {"point": "intermediate 2", "what": "an intermediate with the bond broken and a new group on the centre", "molecules": "Si₁₀H₁₅F₂⁻ + 2 H₃O⁺ + 2 H₂O", "free_energy_at_25_C_kJ_per_mol": {"ωB97M-V": 96.0, "PBE0-D3(BJ)": 103.5, "r²SCAN-D4": 100.9, "LC-ωPBE-D3(BJ)": 120.1, "ωB97M-V in C-PCM": 123.4}, "energy_without_thermal_terms_by_ωB97M-V_kJ_per_mol": 35.6, "centre": "Si2", "centre's_charge": 1.31, "centre's_neighbours": [{"atoms": "Si2–Si10", "group": "SiH(Si)(Si), which leaves", "length_ang": 3.671, "bond_order": 0.04, "charge": -0.32}, {"atoms": "Si2–F1", "group": "F", "length_ang": 1.644, "bond_order": 0.59, "charge": -0.56, "hydrogen_bonds_accepted": 1, "angle_from_the_leaving_atom": 73}, {"atoms": "Si2–Si3", "group": "SiH(Si)(Si)", "length_ang": 2.339, "bond_order": 0.95, "charge": -0.02, "angle_from_the_leaving_atom": 86}, {"atoms": "Si2–F12", "group": "F", "length_ang": 1.633, "bond_order": 0.61, "charge": -0.59, "hydrogen_bonds_accepted": 0, "angle_from_the_leaving_atom": 166}, {"atoms": "Si2–H17", "group": "H", "length_ang": 1.473, "bond_order": 0.88, "charge": -0.18, "angle_from_the_leaving_atom": 67}]}, {"point": "saddle 4", "what": "Between the two ends of its descents, H35 moves from O13 to O14 and H36 moves from O14 to Si10.", "unstable_mode_per_cm": "536i", "that_mode_mostly_changes": ["O14–H35", "O13–H35"], "free_energy_at_25_C_kJ_per_mol": {"ωB97M-V": 90.7, "PBE0-D3(BJ)": 96.2, "r²SCAN-D4": 92.0, "LC-ωPBE-D3(BJ)": 111.5, "ωB97M-V in C-PCM": 116.9}, "energy_without_thermal_terms_by_ωB97M-V_kJ_per_mol": 37.1, "note": "By ωB97M-V, with the thermal terms, it lies under a neighbouring minimum, and so is no barrier from that side.", "centre": "Si2", "centre's_charge": 1.31, "centre's_neighbours": [{"atoms": "Si2–Si10", "group": "SiH(Si)(Si), which leaves", "length_ang": 3.691, "bond_order": 0.04, "charge": -0.3}, {"atoms": "Si2–F1", "group": "F", "length_ang": 1.632, "bond_order": 0.62, "charge": -0.59, "hydrogen_bonds_accepted": 0, "angle_from_the_leaving_atom": 167}, {"atoms": "Si2–Si3", "group": "SiH(Si)(Si)", "length_ang": 2.34, "bond_order": 0.94, "charge": -0.03, "angle_from_the_leaving_atom": 86}, {"atoms": "Si2–F12", "group": "F", "length_ang": 1.64, "bond_order": 0.59, "charge": -0.56, "hydrogen_bonds_accepted": 1, "angle_from_the_leaving_atom": 73}, {"atoms": "Si2–H17", "group": "H", "length_ang": 1.474, "bond_order": 0.88, "charge": -0.18, "angle_from_the_leaving_atom": 68}], "other_changing_bonds": [{"atoms": "Si10–H36", "length_ang": 2.087, "bond_order": 0.27}, {"atoms": "O13–H35", "length_ang": 1.181, "bond_order": 0.44}, {"atoms": "O14–H35", "length_ang": 1.24, "bond_order": 0.39}, {"atoms": "O14–H36", "length_ang": 1.067, "bond_order": 0.6}]}, "the products' complex"], "barrier_at_25_C_kJ_per_mol": {"ωB97M-V": 107.9, "PBE0-D3(BJ)": 116.2, "r²SCAN-D4": 113.9, "LC-ωPBE-D3(BJ)": 127.6, "ωB97M-V in C-PCM": 141.1}}, "net_reaction": {"about": "That bond's reaction with the neutral reagent, between separate molecules in the continuum with no explicit water, each at 1 mol/L but for water, which is pure. Against eight measured equilibria, ωB97M-V's net reactions are 28 kJ/mol (109%) too favourable for the four in which HF replaces a borate's OH, and 6 (47%) off on average for the rest. Against the NBS tables (Wagman et al., J. Phys. Chem. Ref. Data 11, Suppl. 2, 1982), ωB97M-V in SMD hydrates a lone HF 14 kJ/mol (43%) too weakly, and a water 4 kJ/mol (16%) too strongly, which by itself makes the side with HF too high.", "smiles": "F + F[SiH]1[SiH]2[SiH2][SiH]3[SiH2][SiH]([SiH2]2)[SiH2][SiH]1[SiH2]3 >> F[SiH](F)[SiH]1[SiH2][SiH]2[SiH2][SiH2][SiH2][SiH]([SiH2]2)[SiH2]1", "free_energy_at_25_C_kJ_per_mol": {"ωB97M-V": -91.9, "PBE0-D3(BJ)": -68.1, "r²SCAN-D4": -86.3, "LC-ωPBE-D3(BJ)": -74.9, "CCSD(T)": -82.5, "ωB97M-V in C-PCM": -90.4}, "energy_without_thermal_terms_by_ωB97M-V_kJ_per_mol": -123.2}, "other_saddles_or_held_points": {"about": "These are the structures' own B3LYP-D4 energies, with no thermal terms, above the reactants' complex. None is on the paths above.", "list": [{"between": ["the reactants' complex", "intermediate 2"], "is_a_saddle": false, "energy_kJ_per_mol": 116.2, "changing_bonds_ang": ["Si–Si 3.81"]}]}, "starts_in_the_search": 8743, "doubts": ["Some of these results are doubtful; see the notes after them."], "series": ["A bond on an edge of a ten-atom cage cut from silicon and capped with H, as on a (100) face, in which what changes is the centre's groups", "SiHF–Si on an edge of a ten-atom cage cut from silicon and capped with H, as on a (100) face with each etchant"], "notes_on_the_results": {"doubts": ["For saddle 3: the surface is so flat that the vibrations don't confirm it as a saddle.", "The structures' own method gives a barrier 31 kJ/mol higher, so ωB97M-V's own saddle may lie elsewhere."]}, "run_times": ["search by a learned potential (OrbMol-v2) plus a model of solvation (41 atoms): 1,174 s on 32 vCPUs (AMD EPYC).", "convergence of saddles, with the descents to their ends, by B3LYP-D4 in C-PCM water, in PySCF, 6 runs (41 atoms): 2,243 to 8,045 s each on 32 vCPUs (AMD EPYC, Intel Xeon).", "relaxation of the lowest candidates by B3LYP-D4 in C-PCM water, in PySCF, 5 runs (41 atoms): 118 to 2,801 s each on 32 vCPUs (AMD EPYC, Intel Xeon).", "vibrations by B3LYP-D4 in C-PCM water, in PySCF, 29 runs (26 to 41 atoms): 831 to 2,422 s each on 32 vCPUs (AMD EPYC, Intel Xeon).", "def2-TZVPD single points in PySCF, in four functionals in SMD water, and in ωB97M-V also in C-PCM and a vacuum, 12 runs (41 atoms): 875 to 1,919 s each on 16 vCPUs (AMD EPYC, Intel Xeon).", "search by a learned potential (OrbMol-v2) plus a model of solvation, 3 runs (15 to 28 atoms): 46 to 392 s each on 16 vCPUs (AMD EPYC, Intel Xeon).", "relaxation of the lowest candidates by B3LYP-D4 in C-PCM water, in PySCF, 2 runs (26 to 28 atoms): 101 to 802 s each on 16 vCPUs (Intel Xeon).", "relaxation of the lowest candidates by B3LYP-D4 in C-PCM water, in PySCF, 2 runs (2 to 15 atoms): 12 to 165 s each on 4 vCPUs (AMD EPYC, Intel Xeon).", "vibrations by B3LYP-D4 in C-PCM water, in PySCF, 2 runs (2 to 15 atoms): 7 to 311 s each on 4 vCPUs (AMD EPYC).", "search by a learned potential (OrbMol-v2) plus a model of solvation (2 atoms): 11 s on 4 vCPUs (AMD EPYC).", "def2-TZVPD single points in PySCF, in four functionals in SMD water, and in ωB97M-V also in C-PCM and a vacuum, 2 runs (26 to 28 atoms): 558 to 656 s each on 8 vCPUs (AMD EPYC).", "def2-TZVPD single points in PySCF, in four functionals in SMD water, and in ωB97M-V also in C-PCM and a vacuum, 2 runs (2 to 15 atoms): 11 to 170 s each on 4 vCPUs (AMD EPYC)."]}